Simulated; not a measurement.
{"material": "amorphous Hf₀.₆Tb₀.₄O₁.₈ on monolayer WSe₂", "family": "amorphous insulators on monolayer channels", "design": {"channel": "WSe2", "host": "Hf", "guest": "Tb", "share": 0.4, "nitrogen": 0}, "what": "one periodic stack of amorphous Hf₀.₆Tb₀.₄O₁.₈ and monolayer WSe₂, with two interfaces", "formula": "Hf24Tb16W12H8O76Se24", "method": "A stack is periodic, with one perfect trigonal prismatic sheet of 12 formula units between the two faces of a film of the insulator. The film was melted and quenched alone by the learned potential PET-MAD, with every mass set to 25 u, and four hydrogens on each face, which extra anions balance (two H₂O in an oxide). Restraints kept it within 21 Å, the anions apart, and each hydrogen on an anion near its face. That potential, with D3's dispersion, laid the sheet on the film and set the stack's height. Then r²SCAN+rVV10 relaxed its atoms for up to about eight steps at Γ, and r²SCAN at one other k-point lined up the sheet and the film's middle by the potentials at their atoms. The insulator's edges are medians over 6 cells of the glass alone, which PET-MAD quenched and r²SCAN relaxed. They are from PBE0 with 1/ε∞ of exact exchange, in one snapshot of PET-MAD's zero-point and 300 K vibrations. The sheet is cut from the 2H crystal, as r²SCAN+rVV10 relaxes that. Its edges are the free sheet's in HSE06, each moved as spin–orbit coupling moves r²SCAN's. The code is our DFT code, but for the crystal, the spin–orbit shifts and the glass's ε∞, which are VASP's.", "check_against_measurements": {"summary": "This method failed its check, against 20 barriers for holes by photoemission on MoS₂ and WS₂ of one or more layers. A change of insulator was 1.31 eV off (root mean square), where 0.5 was allowed and predicting no change gives 1.28. The values were 1.0 eV off, and the worst, one each of TiO₂ and ZnO, 2.5 eV. Three changes of channel on silica were 0.95 eV off, against 0.57. Six conduction edges by internal photoemission were from 0.4 eV too low to 1.4 eV too high. These figures are from before hydrogen was tethered to the anions in the melt. The channel's gap, which the barrier for electrons subtracts, is unchecked, as are the density, the permittivity and the bonds.", "properties": {}}, "known_limit": "Where our DFT code holds a lanthanide's 4f shell in the core, it uses pslibrary's PAW files with an added f projector. That projector was set by agreement with VASP, so a repeat in VASP isn't wholly independent.", "caveats": ["The barriers rest on the dipoles of the film's faces, which the potential and the assumed amount of hydrogen set, and the standard errors leave that out. The potential feels no long-range field, and nothing keeps a film unpolarised. So a stack's barriers are for the film's middle, between faces whose own can differ by 2 eV. An insulator that is grown on a sheet may meet it quite differently, and its screening of the sheet's gap isn't included.", "A stack has a gap if r²SCAN gives it over 0.3 eV at its one k-point. The others are averaged in, and the mean is unsound if they are the majority.", "The learned potential treated Tb as Y. DFT has Tb with its 4f shell in the core, so the edges leave out any 4f levels.", "By our own rule, a cell is partly crystallised if its cations' strongest Bragg peak is over half a perfect crystal's. Glassy ones have 0.15 to 0.4 of it, and some lie between.", "The hybrid's gaps of these glasses can miss those of real films by about 2 eV either way. Silica's is 9.9 eV against a measured 8.9 (Afanas'ev and Stesmans, 2000).", "The quick quench leaves defects in some films, such as molecules of water, or silicon with under four anions."], "this_stack": {"electron_barrier_ev": 2.716, "hole_barrier_ev": 1.537, "r2scan_gap_at_one_k_point_ev": 2.236}, "mean_of_all_stacks": {"electron_barrier_ev": 2.242, "hole_barrier_ev": 2.011, "percent_with_a_gap": 100.0}, "partly_crystallised": false, "strongest_bragg_peak_of_the_cations": 0.318, "closest_pair_across_without_hydrogen": {"atoms": "Se–O", "angstrom": 2.85}, "hydrogens_on_no_anion": 0, "oxygens_with_two_or_more_hydrogens": 0, "quench_ps": 15.0, "structure_from_learned_potential": {"lattice_angstrom": [[11.424, 0.0, 0.0], [-5.712, 9.894, 0.0], [0.0, 0.0, 22.805]], "sites_fractional": [["W", 0.1644, 0.6456, 0.0537], ["Se", 0.8337, 0.3148, 0.979], ["Se", 0.8324, 0.313, 0.1251], ["W", 0.3337, 0.9818, 0.051], ["Se", 0.9983, 0.6435, 0.9816], ["Se", 0.9977, 0.6472, 0.1262], ["W", 0.169, 0.1482, 0.0495], ["Se", 0.8332, 0.8136, 0.9773], ["Se", 0.8315, 0.813, 0.1242], ["W", 0.3341, 0.4815, 0.0505], ["Se", 0.0, 0.1483, 0.9789], ["Se", 0.0035, 0.1485, 0.1223], ["W", 0.5005, 0.814, 0.0518], ["Se", 0.1656, 0.4816, 0.9793], ["Se", 0.1679, 0.4798, 0.125], ["W", 0.4997, 0.3141, 0.0501], ["Se", 0.1654, 0.9778, 0.9775], ["Se", 0.1653, 0.9799, 0.1218], ["W", 0.6656, 0.6474, 0.0504], ["Se", 0.3343, 0.3156, 0.9764], ["Se", 0.3338, 0.314, 0.1228], ["W", 0.8333, 0.9798, 0.0512], ["Se", 0.4998, 0.6491, 0.9774], ["Se", 0.4996, 0.6468, 0.1239], ["W", 0.6666, 0.1483, 0.0514], ["Se", 0.3298, 0.8107, 0.9809], ["Se", 0.334, 0.8159, 0.1248], ["W", 0.8316, 0.4794, 0.0528], ["Se", 0.5004, 0.1471, 0.9775], ["Se", 0.4993, 0.1485, 0.124], ["W", 0.9974, 0.8116, 0.0513], ["Se", 0.6677, 0.4811, 0.9778], ["Se", 0.6635, 0.4805, 0.124], ["W", 0.0001, 0.3156, 0.0518], ["Se", 0.6682, 0.9818, 0.9791], ["Se", 0.6671, 0.9814, 0.1239], ["Tb", 0.1001, 0.2181, 0.2606], ["O", 0.1679, 0.9781, 0.6795], ["O", 0.9841, 0.4418, 0.6211], ["Tb", 0.4928, 0.1055, 0.812], ["O", 0.93, 0.869, 0.3163], ["Tb", 0.5337, 0.1723, 0.5273], ["Hf", 0.2735, 0.4978, 0.7645], ["Tb", 0.485, 0.4852, 0.4851], ["O", 0.7984, 0.281, 0.3669], ["O", 0.4209, 0.2705, 0.3376], ["O", 0.0125, 0.7192, 0.754], ["Hf", 0.3459, 0.0619, 0.3141], ["O", 0.5738, 0.6115, 0.6325], ["Hf", 0.6344, 0.6529, 0.725], ["O", 0.3251, 0.3552, 0.5541], ["O", 0.7143, 0.21, 0.587], ["O", 0.0905, 0.4018, 0.7191], ["O", 0.2184, 0.0118, 0.38], ["O", 0.5188, 0.1074, 0.3589], ["O", 0.2994, 0.4106, 0.2577], ["O", 0.9901, 0.6252, 0.2928], ["O", 0.4886, 0.9404, 0.864], ["Hf", 0.4371, 0.7078, 0.6318], ["O", 0.4567, 0.122, 0.627], ["O", 0.8815, 0.2102, 0.4757], ["O", 0.6734, 0.2865, 0.6889], ["Tb", 0.9806, 0.7616, 0.6637], ["Hf", 0.4739, 0.8299, 0.4889], ["O", 0.844, 0.5289, 0.42], ["O", 0.6017, 0.4925, 0.3955], ["O", 0.0107, 0.2262, 0.59], ["O", 0.7698, 0.1458, 0.7386], ["O", 0.5606, 0.8731, 0.4099], ["Hf", 0.0848, 0.5883, 0.5604], ["O", 0.3364, 0.5175, 0.6812], ["O", 0.6636, 0.6834, 0.3023], ["O", 0.6908, 0.6536, 0.5055], ["O", 0.877, 0.0339, 0.2419], ["O", 0.0722, 0.7156, 0.5012], ["Hf", 0.904, 0.392, 0.4501], ["O", 0.6792, 0.2715, 0.457], ["O", 0.2561, 0.3211, 0.7856], ["Hf", 0.2797, 0.223, 0.4071], ["O", 0.1106, 0.4453, 0.831], ["O", 0.7364, 0.5983, 0.7875], ["Tb", 0.1421, 0.1503, 0.5548], ["O", 0.0727, 0.9903, 0.81], ["O", 0.9026, 0.4337, 0.7822], ["O", 0.6038, 0.3796, 0.5739], ["Hf", 0.1814, 0.1312, 0.7351], ["O", 0.4705, 0.5883, 0.7948], ["O", 0.5991, 0.9125, 0.2931], ["O", 0.6365, 0.0221, 0.5041], ["O", 0.1146, 0.1675, 0.3482], ["O", 0.8262, 0.9906, 0.3769], ["Hf", 0.7345, 0.7681, 0.5796], ["O", 0.7177, 0.0124, 0.6351], ["Hf", 0.5986, 0.0817, 0.6683], ["Tb", 0.4619, 0.3816, 0.812], ["O", 0.3768, 0.929, 0.5252], ["Tb", 0.5059, 0.8128, 0.7944], ["O", 0.3682, 0.6358, 0.335], ["Hf", 0.7379, 0.4332, 0.7498], ["Tb", 0.7077, 0.0874, 0.412], ["O", 0.7375, 0.4299, 0.3083], ["O", 0.2091, 0.0045, 0.5524], ["O", 0.118, 0.1021, 0.4603], ["O", 0.8589, 0.9585, 0.5514], ["Tb", 0.8046, 0.9766, 0.7131], ["Tb", 0.4481, 0.3796, 0.6334], ["O", 0.7301, 0.8286, 0.7873], ["O", 0.3087, 0.7842, 0.4227], ["O", 0.4256, 0.2429, 0.4617], ["O", 0.9912, 0.3294, 0.2588], ["O", 0.0391, 0.4661, 0.3782], ["O", 0.9474, 0.8063, 0.4298], ["Tb", 0.2404, 0.5546, 0.4188], ["O", 0.3154, 0.8824, 0.2937], ["O", 0.2227, 0.2466, 0.6603], ["O", 0.2765, 0.68, 0.7828], ["O", 0.9119, 0.1757, 0.8536], ["Hf", 0.141, 0.3919, 0.636], ["Hf", 0.9954, 0.9838, 0.389], ["O", 0.0286, 0.6938, 0.8646], ["Tb", 0.211, 0.902, 0.4655], ["Hf", 0.7552, 0.8853, 0.301], ["O", 0.6161, 0.3191, 0.8182], ["O", 0.14, 0.7441, 0.6198], ["O", 0.4251, 0.8779, 0.6392], ["Hf", 0.2872, 0.9421, 0.6152], ["O", 0.3264, 0.4142, 0.4084], ["O", 0.8731, 0.4847, 0.531], ["O", 0.5422, 0.4369, 0.7241], ["Hf", 0.8136, 0.1076, 0.5548], ["Hf", 0.6209, 0.3224, 0.3793], ["O", 0.243, 0.1058, 0.2489], ["O", 0.5086, 0.9894, 0.7457], ["O", 0.5532, 0.7767, 0.7063], ["Hf", 0.9423, 0.2663, 0.7761], ["Tb", 0.8247, 0.6448, 0.3433], ["O", 0.0907, 0.4806, 0.4913], ["Hf", 0.7764, 0.4026, 0.6114], ["Hf", 0.871, 0.6549, 0.4905], ["Hf", 0.4297, 0.8289, 0.3412], ["O", 0.887, 0.7248, 0.5756], ["Tb", 0.4662, 0.5064, 0.3275], ["Hf", 0.0745, 0.6168, 0.8011], ["O", 0.813, 0.5445, 0.6741], ["O", 0.3435, 0.1544, 0.7862], ["O", 0.0025, 0.1328, 0.74], ["Hf", 0.9215, 0.4189, 0.3084], ["Tb", 0.9105, 0.7754, 0.8232], ["O", 0.4122, 0.6312, 0.4783], ["O", 0.2482, 0.5776, 0.5931], ["O", 0.5578, 0.7841, 0.5629], ["O", 0.8044, 0.7985, 0.6739], ["H", 0.2798, 0.483, 0.2525], ["H", 0.0835, 0.6958, 0.2924], ["H", 0.2055, 0.0372, 0.2187], ["H", 0.832, 0.0812, 0.2281], ["H", 0.461, 0.9113, 0.9038], ["H", 0.111, 0.4154, 0.8705], ["H", 0.9361, 0.1067, 0.8573], ["H", 0.1511, 0.0069, 0.8326]]}, "structure_after_r2scan": {"lattice_angstrom": [[11.424, 0.0, 0.0], [-5.712, 9.894, 0.0], [0.0, 0.0, 22.805]], "sites_fractional": [["W", 0.1887, 0.6, 0.055], ["Se", 0.8553, 0.2678, 0.9813], ["Se", 0.8553, 0.2653, 0.1284], ["W", 0.3561, 0.9333, 0.0544], ["Se", 0.0215, 0.597, 0.9823], ["Se", 0.0232, 0.6007, 0.1289], ["W", 0.1922, 0.1005, 0.0536], ["Se", 0.8568, 0.7669, 0.9806], ["Se", 0.8565, 0.7668, 0.1276], ["W", 0.3564, 0.4333, 0.0538], ["Se", 0.0235, 0.0998, 0.9816], ["Se", 0.0257, 0.1003, 0.1262], ["W", 0.5226, 0.7663, 0.054], ["Se", 0.1882, 0.4332, 0.9815], ["Se", 0.1891, 0.4328, 0.1269], ["W", 0.5233, 0.269, 0.0549], ["Se", 0.1898, 0.9323, 0.9804], ["Se", 0.1897, 0.9329, 0.1271], ["W", 0.6897, 0.6003, 0.0543], ["Se", 0.3579, 0.2679, 0.9801], ["Se", 0.3563, 0.268, 0.1277], ["W", 0.8557, 0.9328, 0.0543], ["Se", 0.5232, 0.5999, 0.9806], ["Se", 0.5222, 0.5997, 0.1275], ["W", 0.69, 0.1003, 0.0547], ["Se", 0.3549, 0.7654, 0.9813], ["Se", 0.3569, 0.7671, 0.128], ["W", 0.8557, 0.4327, 0.0559], ["Se", 0.5241, 0.103, 0.9824], ["Se", 0.5226, 0.1008, 0.128], ["W", 0.0231, 0.7659, 0.0541], ["Se", 0.6911, 0.4342, 0.9815], ["Se", 0.6891, 0.4347, 0.1287], ["W", 0.0214, 0.2665, 0.0541], ["Se", 0.6897, 0.9341, 0.9808], ["Se", 0.6882, 0.9316, 0.1273], ["Tb", 0.0912, 0.2347, 0.2597], ["O", 0.1581, 0.987, 0.6751], ["O", 0.9721, 0.45, 0.6205], ["Tb", 0.5309, 0.1351, 0.7947], ["O", 0.9248, 0.8926, 0.3148], ["Tb", 0.5206, 0.1884, 0.5227], ["Hf", 0.2692, 0.506, 0.762], ["Tb", 0.4795, 0.5036, 0.4841], ["O", 0.7897, 0.3002, 0.3649], ["O", 0.4128, 0.2887, 0.3337], ["O", 0.0073, 0.7218, 0.7564], ["Hf", 0.3383, 0.0793, 0.3121], ["O", 0.5648, 0.6229, 0.6296], ["Hf", 0.6287, 0.6633, 0.7238], ["O", 0.3185, 0.3649, 0.551], ["O", 0.6983, 0.2207, 0.5845], ["O", 0.0814, 0.4058, 0.7203], ["O", 0.2093, 0.0324, 0.3766], ["O", 0.5072, 0.1223, 0.3603], ["O", 0.2931, 0.4256, 0.2551], ["O", 0.9819, 0.6466, 0.2921], ["O", 0.4706, 0.9607, 0.8549], ["Hf", 0.4279, 0.7136, 0.6293], ["O", 0.4363, 0.1347, 0.6216], ["O", 0.8707, 0.2259, 0.4741], ["O", 0.6621, 0.2795, 0.6968], ["Tb", 0.9703, 0.7732, 0.6663], ["Hf", 0.4648, 0.8458, 0.4887], ["O", 0.8348, 0.5468, 0.4203], ["O", 0.5968, 0.514, 0.3933], ["O", 0.9995, 0.2407, 0.5875], ["O", 0.7678, 0.1547, 0.772], ["O", 0.5506, 0.8833, 0.4103], ["Hf", 0.0744, 0.598, 0.5598], ["O", 0.327, 0.5197, 0.6782], ["O", 0.6583, 0.7066, 0.3003], ["O", 0.6862, 0.6724, 0.505], ["O", 0.8665, 0.0593, 0.2412], ["O", 0.0648, 0.7265, 0.5003], ["Hf", 0.895, 0.4082, 0.4481], ["O", 0.6732, 0.2899, 0.4552], ["O", 0.2449, 0.3242, 0.7826], ["Hf", 0.2729, 0.2436, 0.4043], ["O", 0.1219, 0.4644, 0.8357], ["O", 0.7402, 0.6162, 0.7832], ["Tb", 0.1311, 0.1625, 0.554], ["O", 0.0822, 0.9931, 0.8038], ["O", 0.9061, 0.4448, 0.7856], ["O", 0.5956, 0.3926, 0.573], ["Hf", 0.176, 0.1398, 0.7322], ["O", 0.4623, 0.5915, 0.7933], ["O", 0.5973, 0.9425, 0.2964], ["O", 0.6252, 0.038, 0.5031], ["O", 0.105, 0.1903, 0.3479], ["O", 0.8174, 0.0065, 0.3777], ["Hf", 0.7291, 0.7849, 0.5799], ["O", 0.7172, 0.0373, 0.6362], ["Hf", 0.5736, 0.0841, 0.656], ["Tb", 0.4556, 0.3852, 0.8078], ["O", 0.3649, 0.9446, 0.5219], ["Tb", 0.4962, 0.8163, 0.795], ["O", 0.3628, 0.6548, 0.3323], ["Hf", 0.7453, 0.4484, 0.7505], ["Tb", 0.696, 0.1027, 0.4096], ["O", 0.7286, 0.4499, 0.3071], ["O", 0.1886, 0.0085, 0.5473], ["O", 0.1144, 0.1238, 0.4581], ["O", 0.8506, 0.9745, 0.5487], ["Tb", 0.7783, 0.9915, 0.7199], ["Tb", 0.4368, 0.3884, 0.6325], ["O", 0.709, 0.8326, 0.789], ["O", 0.3001, 0.7997, 0.42], ["O", 0.4252, 0.2675, 0.4562], ["O", 0.9837, 0.3506, 0.2575], ["O", 0.03, 0.4865, 0.3769], ["O", 0.9454, 0.8264, 0.4296], ["Tb", 0.2322, 0.5704, 0.4173], ["O", 0.306, 0.8993, 0.2927], ["O", 0.2073, 0.2525, 0.6572], ["O", 0.2697, 0.6857, 0.7799], ["O", 0.9744, 0.2143, 0.8669], ["Hf", 0.1277, 0.401, 0.6363], ["Hf", 0.9887, 0.0037, 0.3885], ["O", 0.0227, 0.7028, 0.869], ["Tb", 0.1971, 0.9131, 0.4608], ["Hf", 0.7489, 0.9075, 0.3006], ["O", 0.6237, 0.3455, 0.8195], ["O", 0.1262, 0.753, 0.6188], ["O", 0.4127, 0.8872, 0.6321], ["Hf", 0.2693, 0.9488, 0.6089], ["O", 0.3236, 0.436, 0.4061], ["O", 0.8632, 0.4992, 0.5314], ["O", 0.5422, 0.4505, 0.7217], ["Hf", 0.8056, 0.1226, 0.5526], ["Hf", 0.6118, 0.3409, 0.3787], ["O", 0.2161, 0.1061, 0.2485], ["O", 0.5291, 0.9909, 0.7345], ["O", 0.5349, 0.7758, 0.7048], ["Hf", 0.9559, 0.2757, 0.7863], ["Tb", 0.8163, 0.6648, 0.3433], ["O", 0.0807, 0.4932, 0.49], ["Hf", 0.767, 0.4129, 0.6093], ["Hf", 0.8656, 0.673, 0.4906], ["Hf", 0.4213, 0.8461, 0.3408], ["O", 0.8803, 0.7406, 0.5763], ["Tb", 0.4615, 0.5259, 0.3241], ["Hf", 0.0722, 0.625, 0.8057], ["O", 0.8048, 0.5506, 0.6726], ["O", 0.3573, 0.17, 0.7724], ["O", 0.9904, 0.1341, 0.7424], ["Hf", 0.9129, 0.4396, 0.3071], ["Tb", 0.9096, 0.7849, 0.8252], ["O", 0.3984, 0.6455, 0.4816], ["O", 0.2364, 0.5877, 0.5936], ["O", 0.5551, 0.804, 0.563], ["O", 0.7947, 0.8156, 0.6749], ["H", 0.2729, 0.4981, 0.2509], ["H", 0.0743, 0.72, 0.2896], ["H", 0.1502, 0.0165, 0.2353], ["H", 0.8232, 0.1119, 0.2329], ["H", 0.4491, 0.9441, 0.8958], ["H", 0.1177, 0.4144, 0.8706], ["H", 0.9543, 0.1221, 0.8695], ["H", 0.1616, 0.9905, 0.817]]}, "definitions": "The barrier for holes is the channel's valence edge less the insulator's, and that for electrons is the insulator's conduction edge less the channel's. By our own rule, the glass's valence edge passes over one filled level for every 20 anions, which in oxides usually puts it 0.2 to 0.7 eV under the highest, and with nitrogen can put it further. Its conduction edge passes over up to as many empty levels that are spread over fewer than ten atoms.", "run_times": ["r²SCAN and HSE06 on the channel in our DFT code, 2 runs (3 to 12 atoms): 24 to 45 s each on 16 vCPUs (AMD EPYC, Intel Xeon).", "melt, quench and vibrations of the glass with PET-MAD, 6 runs (98 atoms): 1,477 to 5,778 s each on 4 vCPUs (AMD EPYC).", "r²SCAN relaxation of the glass in our DFT code, 6 runs (98 atoms): 142 to 826 s each on 16 vCPUs (AMD EPYC, Intel Xeon).", "levels of the glass in our DFT code, once with HSE06 and twice with dielectric-dependent PBE0, 6 runs (98 atoms): 425 to 675 s each on 16 vCPUs (AMD EPYC).", "melt and quench of the film with PET-MAD, 16 runs (124 atoms): 1,790 to 3,581 s each on 4 vCPUs (AMD EPYC).", "relaxation of the sheet on the film with PET-MAD and D3, 16 runs (160 atoms): 363 to 1,003 s each on 4 vCPUs (AMD EPYC).", "r²SCAN+rVV10 relaxation of the stack in our DFT code, 16 runs (160 atoms): 100 to 178 s each on 16 vCPUs (AMD EPYC, Intel Xeon)."]}